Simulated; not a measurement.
{"formula": "Ag4CdSi2S7", "space_group": "Cc", "property": "Seebeck coefficient against doping and temperature", "of": {"carriers": "electrons"}, "method": {"name": "Boltzmann equation at a constant relaxation time, on r²SCAN's bands with spin–orbit coupling", "program": "The DFT code and BoltzTraP2 26.3.1", "known_error": "In our only tests with gaps over 1 eV in r²SCAN, on three oxides and TiCoSb, whose gaps reach 2.2 eV, it fell short of all 14 measured coefficients, typically by a third. Our checks add no k-points between the lines that a note describes, so a value can occasionally be off by several times what they show, above all where many bands cross near an edge, as in a supercell."}, "notes": ["Each mass is that of one parabolic band with as many electrons and the same conductivity or Seebeck coefficient.", "The values without an axis are for grains of all orientations side by side. In so low a symmetry the axes are the conductivity's principal ones, which are found anew at each doping and temperature.", "While one sign of carrier conducts, the coefficient depends on how the relaxation time changes with energy, and not on its length. The second set of values has scattering in proportion to the density of states, which in doped crystals missed measurements by more, nearly always falling short, and sometimes had the wrong sign.", "The highest power factor is sought among the dopings of 10¹⁷ to 10²¹ per cm³ that give the coefficient the carriers' own sign, and leave the Fermi level within 0.5 eV of the gap.", "Doping only moves the Fermi level in the static crystal's bands, which is crude at 10²¹ per cm³. Phonon drag and polarons are left out, and whether the crystal can be so doped or so heated isn't calculated.", "The remaining notes are on the crystal's structure and ground state.", "r²SCAN puts Cu's and Ag's filled d levels too high, so such a compound's gap is typically 0.6 to 1.1 eV too narrow, and can close."], "caution": "Some of these results are doubtful; see the notes after them.", "structure": {"cell": {"a": 17.219, "b": 6.712, "c": 10.566, "beta": 93.35}, "sites": [["Ag", "4a", 0, 0.1034, 0], ["Ag", "4a", 0.0675, 0.2875, 0.3618], ["Ag", "4a", 0.219, 0.3033, 0.077], ["Ag", "4a", 0.2705, 0.1688, 0.46], ["Cd", "4a", 0.426, 0.1659, 0.1719], ["Si", "4a", 0.1362, 0.1856, 0.7157], ["Si", "4a", 0.3457, 0.3276, 0.7883], ["S", "4a", 0.0475, 0.3237, 0.8185], ["S", "4a", 0.1088, 0.1121, 0.1717], ["S", "4a", 0.1591, 0.3472, 0.5535], ["S", "4a", 0.2416, 0.1769, 0.8528], ["S", "4a", 0.3173, 0.3661, 0.2633], ["S", "4a", 0.3861, 0.1952, 0.6218], ["S", "4a", 0.4312, 0.2795, 0.9381]], "relaxed_in": "r²SCAN", "starting_structure": "a guess, made by putting other elements into another crystal's structure, and relaxing or resizing it with learned potentials"}, "values": {"net_doping_per_cm3": [1e+18, 1e+19, 1e+20, 1e+21], "seebeck_coefficient_microvolt_per_K": {"300 K": [-311, -134, -36, null], "600 K": [-402, -212, -71, null], "900 K": [-457, -264, -102, null]}, "seebeck_coefficient_with_scattering_by_density_of_states_microvolt_per_K": {"300 K": [-264, -95, -14, null], "600 K": [-349, -162, -32, null], "900 K": [-400, -207, -52, null]}, "seebeck_coefficient_by_axis_microvolt_per_K": {"best conducting": {"300 K": [-311, -134, -36, null], "600 K": [-402, -212, -72, null], "900 K": [-458, -264, -103, null]}, "second": {"300 K": [-310, -134, -36, null], "600 K": [-402, -212, -71, null], "900 K": [-457, -264, -102, null]}, "third": {"300 K": [-310, -134, -36, null], "600 K": [-401, -212, -70, null], "900 K": [-456, -263, -101, null]}}, "conductivity_over_relaxation_time_1e18_per_ohm_m_s": {"300 K": [0.11, 1.1, 9.0, null], "600 K": [0.11, 1.0, 8.7, null], "900 K": [0.099, 0.97, 8.3, null]}, "conductivity_over_relaxation_time_by_axis_1e18_per_ohm_m_s": {"best conducting": {"300 K": [0.14, 1.3, 11, null], "600 K": [0.13, 1.3, 11, null], "900 K": [0.12, 1.2, 10, null]}, "second": {"300 K": [0.11, 1.0, 8.3, null], "600 K": [0.099, 0.96, 8.1, null], "900 K": [0.092, 0.9, 7.7, null]}, "third": {"300 K": [0.098, 0.95, 7.7, null], "600 K": [0.092, 0.9, 7.5, null], "900 K": [0.085, 0.84, 7.1, null]}}, "undoped_seebeck_coefficient_microvolt_per_K": {"900 K": -792}, "undoped_seebeck_coefficient_with_scattering_by_density_of_states_microvolt_per_K": {"900 K": -940}, "undoped_seebeck_coefficient_by_axis_microvolt_per_K": {"best conducting": {"900 K": -873}, "second": {"900 K": -638}, "third": {"900 K": -847}}, "undoped_conductivity_over_relaxation_time_1e18_per_ohm_m_s": {"900 K": 0.00018}, "undoped_conductivity_over_relaxation_time_by_axis_1e18_per_ohm_m_s": {"best conducting": {"900 K": 0.00021}, "second": {"900 K": 0.00017}, "third": {"900 K": 0.00017}}, "undoped_carriers_of_each_sign_per_cm3": {"900 K": 1600000000000000.0}, "fermi_level_above_the_conduction_band_bottom_eV": {"300 K": [-0.03, 0.06, 0.29, null], "600 K": [-0.11, 0.02, 0.27, null], "900 K": [-0.22, -0.03, 0.26, null]}, "conductivity_mass_in_electron_masses": {"300 K": [0.25, 0.26, 0.31, null], "600 K": [0.26, 0.27, 0.32, null], "900 K": [0.28, 0.29, 0.34, null]}, "seebeck_mass_in_electron_masses": {"300 K": [0.24, 0.24, 0.26, null], "600 K": [0.24, 0.25, 0.26, null], "900 K": [0.25, 0.25, 0.27, null]}, "highest_power_factor_over_relaxation_time_1e10_W_per_m_K2_s": {"300 K": 2.0, "600 K": 5.4, "900 K": 9.3}, "doping_at_that_power_factor_per_cm3": {"300 K": 1e+19, "600 K": 3e+19, "900 K": 5e+19}, "seebeck_coefficient_at_that_power_factor_microvolt_per_K": {"300 K": -136, "600 K": -138, "900 K": -144}, "gap_of_these_bands_eV": 1.7}, "ground_state": {"method": "r²SCAN", "program": "dft", "energy_above_hull_meV_per_atom": 5, "magnetic_order": "none"}, "notes_on_the_results": {"notes": ["The bands have a gap of 1.70 eV, against a gap of 1.71 eV without spin–orbit coupling.", "Within 0.3 eV of their bottom, the conduction bands have minima at Γ (one valley).", "The sums count the calculated bands' states within 1.2 eV of the band edges, with BoltzTraP2's limit on the Fermi function's argument (fd._FD_XMAX) set to 60. For the second set, our script finds the mean squared velocity at each energy in bins of 0.005 meV, on up to eight randomly shifted k-meshes.", "BoltzTraP2 interpolated the bands from 440 k-points that symmetry leaves distinct, and misses further points near the edges by about 1 meV. The crystal's lattice planes lie up to 10.5 Å apart, so each k-point near a band edge was put on a line of 12 across the zone, at right angles to those planes. As a check, the sums were repeated with lines of half as many, and with a Fourier series that is smoother from one line to the next, each time with other random shifts. That changes the given tables of Seebeck coefficients and conductivities by 5% or less, with a coefficient's size taken as at least 86 μV/K and at most 500.", "The undoped values hang on the gap, and the coefficient above all on the assumption that electrons and holes have the same relaxation time. At 900 K they hold only for a perfect crystal, since a real one's defects can outnumber so few carriers. At 300 and 600 K so few carriers cross the gap that they aren't given.", "A null Seebeck coefficient at one doping is where the Fermi level would lie over 0.5 eV beyond the gap, which wasn't calculated."]}, "run_times": {"this_property": ["r²SCAN+SOC single point with band energies, 3 runs (28 atoms, 24 k-points): from 1.9 min (bands at 23 k-points) to 6.2 min (bands at 111 k-points) on 16 vCPUs (Intel Xeon), summing to 12 min.", "r²SCAN+SOC single point with band energies, 3 runs (28 atoms, 24 k-points, bands at 101 k-points): 4.4 to 8.3 min each on 16 vCPUs (Intel Xeon), summing to 18 min.", "BoltzTraP2, band interpolation and Boltzmann transport, 3 runs (28 atoms, 28 bands): from 17 s (440 irreducible k-points) to 19 s (311 irreducible k-points) on 4 vCPUs (AMD EPYC), summing to 55 s.", "BoltzTraP2, band interpolation and search for valleys (28 atoms, 28 bands, 143 irreducible k-points): 3 s on 4 vCPUs (AMD EPYC).", "Together these used 8.0 vCPU-hours."]}}